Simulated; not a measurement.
{"formula": "MgNb2Ni9", "space_group": "P4/mmm", "property": "optical response and colour of a metal", "method": {"name": "r²SCAN", "program": "dft", "known_error": "In our tests on 21 metals, its reflectance near 633 nm missed the measured one by 4 percentage points in the median, but by 19 to 28 in copper, TiN and AuAl₂, and in an earlier test by 38 in VN."}, "notes": ["The spectrum is that of independent particles, without local fields or spin–orbit coupling. The free electrons' damping isn't calculated, but taken as 0.1 eV. The transitions between bands are smeared by 0.1 eV, and their lifetimes, which would smooth peaks and dips, are left out.", "A reflectance is a flat surface's at normal incidence, and the colour is that of its mirror reflection in daylight. They and ε are means over polarisations. The film is free-standing and has that mean ε, and the sunlight is AM1.5G. The sphere is far smaller than the wavelength, and a value for a range is a mean over photon energy. The dip is the lowest clear local minimum from 390 to 750 nm, and its place is only rough.", "The lowest plasmon is taken as the first energy at which ε₁ rises through zero with an ε₂ under 2, or under 5 if that zero is sharp. The strongest peak of energy loss can lie far higher. Over 8 eV ε₁ often grazes zero, so the plasmon can be many eV wide, and another zero could have counted. Its energy hasn't been tested against measurement."], "values": {"unscreened_plasma_energy_of_free_electrons_eV": 2.12, "least_unscreened_plasma_energy_over_polarisations_eV": 1.66, "polarisation_of_plasmon_and_onset": "across c", "lowest_plasmon_eV": 15.08, "interband_onset_eV": null, "reflectance_percent": {"450 nm": 65, "550 nm": 64, "633 nm": 65, "650 nm": 65}, "permittivity_at_633_nm": {"ε1": 0.57, "ε2": 43}, "dip_in_reflectance": {"wavelength_nm": 570, "reflectance_percent": 63}, "interband_ε2": {"0.5 eV": 16, "0.75 eV": 29, "1 eV": 48, "1.25 eV": 59, "1.5 eV": 50, "2 eV": 42, "3 eV": 22, "5 eV": 6.7}, "colour_CIELAB": {"L*": 84, "a*": 1, "b*": -1, "C*": 1}, "sunlight_absorbed_by_an_opaque_piece_percent": 36, "daylight_through_a_10_nm_film_percent": 10, "width_of_hyperbolic_range_eV": 0.0, "absorption_of_a_small_sphere_in_water_um2_per_um3": {"400 to 700 nm": 8.2, "700 to 1350 nm": 2.2}, "mean_interband_ε2_from_800_to_2500_nm": 43}, "structure": {"cell": {"a": 3.635, "c": 10.826}, "sites": [["Mg", "1a", 0, 0, 0], ["Nb", "2g", 0, 0, 0.3267], ["Ni", "1c", 0.5, 0.5, 0], ["Ni", "2e", 0, 0.5, 0.5], ["Ni", "2h", 0.5, 0.5, 0.336], ["Ni", "4i", 0, 0.5, 0.1691]], "relaxed_in": "r²SCAN", "starting_structure": "a calculated one from the Alexandria database"}, "ground_state": {"method": "r²SCAN", "program": "dft", "energy_above_hull_meV_per_atom": 15, "magnetic_order": "none"}, "notes_on_the_results": {"notes": ["The free electrons' plasma energy is 2.12 eV (2.3 across c and 1.7 along c). The plasmon is given for light polarised across c, where the crystal conducts best. That polarisation's ε₁ first rises through zero at 0.29 eV, but with an ε₂ of 30 that is too damped to count as a plasmon. The lowest zero that is sharp, or has little loss, is the plasmon at 15.08 eV.", "Up to 8 eV, the mean ε₂ of the transitions between bands has a local peak of 63 at 1.3 eV. For light polarised across c, the ε₂ of the transitions between bands is already over 1 at 0.3 eV, the lowest energy that is looked at, so no onset is given. A clear window, in which it stays under 1 just above the plasmon, is looked for only where the plasmon lies under 5 eV.", "The absorption of a small sphere of it in water has no strong, clear peak between 0.5 and 5 eV, but rises to 72 μm² per μm³ by 5 eV. The sphere's plasmon needs ε₁ near −3.5 and a small ε₂.", "From 2.18 eV to 2.23 eV, ε₁ is negative for one polarisation and positive for another. But to count as hyperbolic it has to be larger in size than ε₂ in both, and no such range is 0.05 eV wide. Within that stretch it comes nearest at 2.20 eV, where ε is 0.24 + 35i across c and −0.73 + 39i along c."]}, "run_times": {"this_property": ["r²SCAN single point with independent-particle optics (12 atoms, 432 k-points, 203 bands, k·p interpolation between the k-points): 3.8 min on 4 vCPUs (AMD EPYC)."]}}